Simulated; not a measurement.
{"formula": "Li4Y3NpTe8", "space_group": "R-3m", "property": "refractive index and optical absorption", "method": {"name": "r²SCAN+rVV10 by independent particles, moved to HSE06's gap, without excitons, local fields, phonons or spin–orbit coupling", "program": "dft", "known_error": "In our test on PbTe, whose gap spin–orbit coupling nearly closes, this method falsely made it a solar cell of 28% efficiency."}, "notes": ["In a magnet one shift for all transitions is crude, and those within an ion's own shell, which colour many such crystals, are missing. With Np, spin–orbit coupling could lower the edge by anything from almost nothing to about 1.2 eV, and no value from this spectrum is corrected for that. If p, d or f levels of Np and Te form a band edge, spin–orbit coupling mixes them, which can brighten a weak or forbidden transition, though not one that parity forbids, and can shrink the spread between polarisations. r²SCAN+rVV10 misplaces the f levels of Np, so the transitions from or to them are unreliable.", "Spin–orbit coupling, which is left out, splits a partly filled f shell, and may change the gap and this spectrum markedly.", "The onsets share the error of HSE06's gap. We have no test on such magnets, and in our tests on four magnetic dioxides of actinides HSE06 missed the measured gap by 0.3 eV on average.", "The remaining notes are on the crystal's structure and ground state.", "A partly filled 5f shell has several states in r²SCAN, and a calculation can end in one that is up to 0.1 eV per atom above the lowest, with another gap and another ranking of the magnetic orders.", "The ground state's moments on neptunium are the spins alone, without the orbital moments that spin–orbit coupling brings. The real moments on neptunium, and their order, may be quite different, or they may vanish.", "With moments on an open 5f shell, the gap in r²SCAN+rVV10 was typically one to two thirds of HSE06's in our tests, both without spin–orbit coupling, which may narrow them.", "With spin–orbit coupling a gap in r²SCAN+rVV10 is usually too narrow, so it needn't be nearer the real one than the gap without.", "r²SCAN+rVV10 can choose the wrong magnetic order, or give one to a crystal that really has none."], "caution": "Some of these results are doubtful; see the notes after them.", "values": {"refractive_index_at_long_wavelengths": 2.78, "electronic_permittivity": 7.75, "refractive_index_at_589_nm": 3.17, "refractive_index_at_589_nm_by_polarisation": {"across c": 3.29, "along c": 2.93}, "birefringence_at_long_wavelengths": 0.2, "birefringence_at_589_nm": 0.355, "abbe_number": null, "onset_of_direct_absorption_at_1_per_μm_eV": 1.55, "onset_above_band_gap_eV": 0.33, "onset_of_direct_absorption_at_10_per_μm_eV": 2.48, "direct_absorption_at_589_nm_per_μm": 6.5, "efficiency_of_an_ideal_solar_cell_0.5_μm_thick_by_direct_absorption_percent": 25.7}, "structure": {"cell": {"a": 8.71, "c": 21.026}, "sites": [["Li", "3a", 0, 0, 0], ["Li", "9e", 0.5, 0, 0], ["Y", "9d", 0.5, 0, 0.5], ["Np", "3b", 0, 0, 0.5], ["Te", "6c", 0, 0, 0.2516], ["Te", "18h", 0.1637, 0.8363, 0.0809]], "relaxed_in": "r²SCAN+rVV10", "starting_structure": "a calculated one from the Alexandria database"}, "ground_state": {"method": "r²SCAN+rVV10", "program": "dft", "energy_above_hull_meV_per_atom": 2, "magnetic_order": "ferromagnetic", "kind_of_order_is_decided_in_this_method": false}, "notes_on_the_results": {"notes": ["Spin–orbit coupling takes much of r²SCAN+rVV10's gap, so this spectrum, which lacks it, may be far from the real one.", "Every transition is moved up by 0.50 eV, which makes the least direct gap 1.22 eV, as in HSE06. That is also its band gap. The calculated cell is nearly 4 copies of a smaller one, whose bands it folds together, so the least direct gap here may be an indirect gap of that smaller cell.", "The transition across r²SCAN+rVV10's least direct gap, at Γ in this cell's folded zone, is weak: its Kane energy 2|p|²/m is 0.25 eV, as a mean over polarisations (0.36 across c and 0.01 along c). Several states lie at each end, and the Kane energy is summed over those at one end. The first transition at that point whose mean Kane energy is 1 eV or more lies 1.21 eV higher.", "Direct absorption that is under 1 per μm, but can still matter in a thick piece, begins at the least direct gap of 1.22 eV.", "Some polarisation reaches 1 per μm at 1.40 eV, and at 2.20 eV all of them do, a spread of 0.80 eV. By axis, it is first reached at 1.40 eV across c and 2.20 eV along c.", "Up to 8 eV, the mean ε₂, smoothed by 0.1 eV, has peaks of 3.3 at 2.6 eV, 11 at 3.4 eV and 11 at 5.8 eV.", "Light of 589 nm lies above the direct gap, so the index there is the real part of a complex one, which we haven't tested and which can change fast with the wavelength. The mean index rises by 0.1642 from 656 to 486 nm, for an Abbe number of 13.2, which doesn't count, since the crystal absorbs at or near those wavelengths.", "Sunlight (AM1.5G) offers 39.0 mA/cm² above the band gap of 1.22 eV, of which a film 500 nm thick on a mirror, with no reflection at its front, absorbs 30.4. With only the radiative loss of a perfect absorber with that gap, a film's efficiency would be 25.7%.", "The remaining notes are on the crystal's structure and ground state.", "The magnetic order is undecided, since the states that were compared may fill their orbitals differently."]}, "run_times": {"this_property": ["HSE06 single point with band energies, 2 runs (16 atoms, 16 k-points, bands at 2 k-points, spin-polarised): 2.9 to 3.7 min each on 16 vCPUs (Intel Xeon).", "PBEsol+U single point, 2 runs (16 atoms, 9 k-points, spin-polarised): 20 to 35 s each on 4 vCPUs (Intel Xeon).", "PBEsol+U search for the lowest filling of the orbitals (16 atoms, 9 k-points, spin-polarised, light settings): 35 s on 4 vCPUs (Intel Xeon).", "r²SCAN+rVV10 single point with independent-particle optics, 2 runs (16 atoms, 128 k-points, spin-polarised): 79 s (1 k-point for the optics, 53 empty bands) and 15 min (109 empty bands, k·p interpolation between the k-points) on 16 vCPUs.", "Together these used 6.2 vCPU-hours."]}}